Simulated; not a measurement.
{"formula": "Cr3GaC", "space_group": "Cmcm", "property": "orbital make-up of the electronic states", "method": {"name": "r²SCAN, with Löwdin's projections of the states", "program": "our DFT code", "known_error": "In our tests on 61 crystals, our DFT code and VASP agreed within 0.05 eV on a centre and 1 point on a share nine times in ten, but another choice of orbitals often changes a share by 10 to 60% of itself, and typically moves a centre by 0.1 eV, or by 0.3 for an early metal's d and 0.7 for a metal's p."}, "notes": ["Our DFT code projects the states on free atoms' orbitals, made orthogonal by Löwdin's method, and our own script averages over energy, so counts and shares are approximate.", "A shell's centre is the mean energy of the middle 80% of its filled states, over all its element's atoms, and its marks are the means around their 10% and 90% points. Its count includes its share of the bonds, so a formally empty shell has one too.", "Energies are from the Fermi level, and states are counted down to −17 eV. A shell may have gaps between its marks, so its centre is a mean and needn't be a level. Weight in a distant band can pull a mark far out, and the centre too.", "Densities of states are of both spins, and are converged to about 5%, except beside narrow peaks and in dips. Those at the Fermi level are averaged over about 0.1 eV, so beside a steep edge they take in its tail.", "The rest of the states lies in shells that aren't named, such as most elements' outer s, or in no orbital, as between the atoms. Most metals' empty p shells aren't projected on, so their neighbours' counts and shares take in part of that weight.", "The remaining notes are on the crystal's structure and ground state.", "r²SCAN puts the magnetic metals Cr, Fe and Co too low in energy beside many of their compounds, so one that has been made can seem unstable, most of all where that element is among its competing phases.", "r²SCAN can give a metal moments that are too large, or that the real one lacks, and can choose the wrong order."], "values": {"filled_shells": {"Cr 3d": {"electrons_per_atom": 5.0, "centre_eV": -2.29, "lower_mark_eV": -5.5, "upper_mark_eV": -0.6}, "Ga 4s": {"electrons_per_atom": 1.1, "centre_eV": -7.17, "lower_mark_eV": -8.9, "upper_mark_eV": -3.2}, "Ga 4p": {"electrons_per_atom": 2.4, "centre_eV": -3.25, "lower_mark_eV": -7.0, "upper_mark_eV": -1.0}, "C 2p": {"electrons_per_atom": 3.3, "centre_eV": -4.67, "lower_mark_eV": -6.2, "upper_mark_eV": -2.2}}, "states_at_the_fermi_level_per_eV_per_atom": 0.57, "mean_states_per_eV_per_atom_in_ranges_from_the_fermi_level": {"−1.5 to 0 eV": 0.85, "−0.3 to 0 eV": 0.58, "0 to 0.3 eV": 0.49, "0 to 1.5 eV": 0.65}, "shares_at_the_fermi_level_percent": {"Cr 3d": 80, "Ga 4p": 10, "C 2p": 5, "Ga 4s": 1, "the rest": 4}, "states_at_the_fermi_level_per_eV_per_atom_of_its_element": {"Cr 3d": 0.76, "Ga 4s": 0.028, "Ga 4p": 0.29, "C 2p": 0.13}}, "structure": {"cell": {"a": 2.848, "b": 10.175, "c": 8.175}, "sites": [["Cr", "4c", 0, 0.0213, 0.25], ["Cr", "8f", 0, 0.3698, 0.0305], ["Ga", "4c", 0, 0.7448, 0.25], ["C", "4a", 0, 0, 0]], "relaxed_in": "r²SCAN", "starting_structure": "a calculated one from the Alexandria database"}, "ground_state": {"method": "r²SCAN", "program": "our DFT code", "energy_above_hull_meV_per_atom": 50, "magnetic_order": "antiferromagnetic"}, "notes_on_the_results": {"notes": ["Within 1.5 eV of the Fermi level the density of states, per eV and atom and averaged over about 0.1 eV, is highest (1.17) at −1.30 eV. Within 1.5 eV of the Fermi level it is lowest (0.43) at +0.25 eV."]}, "run_times": {"this_property": ["Our DFT code, r²SCAN single point with density of states (20 atoms, 240 k-points, 1,288-point k-mesh for the density of states, spin-polarised): 2.7 min on 16 vCPUs (AMD EPYC)."]}}